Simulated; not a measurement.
{"formula": "Li2MgZrO4", "space_group": "I-4m2", "property": "spin–orbit splittings at the band edges", "method": {"name": "r²SCAN with spin–orbit coupling", "program": "dft", "known_error": "In our tests on 11 semiconductors with no atom heavier than tellurium, r²SCAN's split-off energies were typically 5% under the measured ones (in Carrier and Wei, arXiv:cond-mat/0403409), while its gaps are usually too narrow, and its spin splittings have had only one test against measurement (Sakano et al., arXiv:1205.3005)."}, "notes": ["The bands, and so the gap, were made self-consistent with spin–orbit coupling, with no atom moved.", "Coordinates of k are in the reciprocal axes of the conventional cell.", "The remaining notes are on the crystal's structure and ground state.", "The gap in r²SCAN is typically 20 to 30% too narrow, by our tests."], "structure": {"cell": {"a": 4.209, "c": 8.955}, "sites": [["Li", "2a", 0, 0, 0], ["Li", "2c", 0, 0.5, 0.25], ["Mg", "2b", 0, 0, 0.5], ["Zr", "2d", 0, 0.5, 0.75], ["O", "4e", 0, 0, 0.2637], ["O", "4f", 0, 0.5, 0.5186]], "relaxed_in": "r²SCAN", "starting_structure": "a calculated one from the Materials Project"}, "values": {"r²SCAN_gap_without_the_coupling_eV": 3.68, "r²SCAN_gap_with_the_coupling_eV": 3.68, "valence_top_at": "zone-boundary point k = (0.5, 0.5, 0.5)", "conduction_bottom_at": "Γ", "valence_spin_splitting_meV": 3, "conduction_spin_splitting_meV": 0, "conduction_spin_splitting_coefficient_α_eV_Å": "under 0.05"}, "ground_state": {"method": "r²SCAN", "program": "dft", "energy_above_hull_meV_per_atom": 15, "magnetic_order": "none"}, "notes_on_the_results": {"notes": ["Without the coupling, neither edge is a threefold level that lies clear of the other bands, so no split-off energy is given.", "Spins at the valence edge: the band's two branches lie 3.1 meV apart. The edge is a valley away from the k-points at which time reversal makes them meet, so it has no linear coefficient.", "Spins at the conduction edge: the band's two branches lie within 1 meV of each other. Near Γ they have no splitting that is linear in k, or one with a coefficient under 0.05 eV Å. The fit gives about 0.008, which is too small to be resolved here."]}, "run_times": {"this_property": ["r²SCAN+SOC single point with band energies (8 atoms, 128 k-points, with a search for the band edges over many further k-points): 6 s on 16 vCPUs (AMD EPYC)."]}}